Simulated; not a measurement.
{"formula": "ScFeSi", "space_group": "Pnma", "property": "shifts of the vibrations at Γ with pressure", "method": {"name": "harmonic modes at Γ, from force constants by displacements in r²SCAN, in cells with 2% less and more volume, with the shape and atoms relaxed, in the same magnetic order", "program": "The DFT code, with our own scripts for the modes and their slopes", "known_error": "In our only test on a metal, Sb, the slope was nearly twice the measured one, while in 14 insulators without moments, half of 62 measured slopes, all under 10 cm⁻¹ per GPa, were met within 0.4."}, "notes": ["A Grüneisen parameter is −d ln ν/d ln V, and a slope is that times the frequency over the bulk modulus, both at zero pressure and 0 K.", "In our tests, two codes' Grüneisen parameters differed by up to 0.15 for lines above 170 cm⁻¹, and mostly by up to 0.4 for those from 90 to 150, and none under 90 was compared. For a line near 90 cm⁻¹ that pressure softens fast, they were −5.9 and −4.4.", "In our tests on 20 non-magnetic metals in r²SCAN, 1.5 times the k-points along each axis changed the highest line's Grüneisen parameter by 3% or less in 18, and by 10 and 14% in the other two.", "The magnetic order lowers the symmetry, and so splits some lines. Their means are given.", "The k-points can move a metal's low modes far: in our tests a denser mesh raised one by half in one metal, and made a large imaginary one real in another.", "The remaining notes are on the crystal's structure and ground state.", "r²SCAN can give a metal moments that are too large, or that the real one lacks, and can choose the wrong order."], "caution": "Some of these results are doubtful; see the notes after them.", "values": {"highest_mode_slope_cm-1_per_GPa": 4.7, "highest_mode_gruneisen_parameter": 1.37, "least_gruneisen_parameter_of_modes_from_50_cm-1": 0.9, "modes": [{"frequency_cm-1": 126, "symmetry": "Ag", "allowed_in": "Raman", "gruneisen_parameter": 1.7, "slope_cm-1_per_GPa": 1.9, "kinetic_energy_and_motion": "Fe 53%, Sc 27%, Si 19%"}, {"frequency_cm-1": 158, "symmetry": "B1u", "allowed_in": "infrared", "gruneisen_parameter": 1.5, "slope_cm-1_per_GPa": 2.1, "kinetic_energy_and_motion": "Fe 73%, Si 16%"}, {"frequency_cm-1": 158, "symmetry": "B1g", "allowed_in": "Raman", "gruneisen_parameter": 1.1, "slope_cm-1_per_GPa": 1.6, "kinetic_energy_and_motion": "Sc 45%, Fe 33%, Si 22%"}, {"frequency_cm-1": 163, "symmetry": "Ag", "allowed_in": "Raman", "gruneisen_parameter": 0.9, "slope_cm-1_per_GPa": 1.3, "kinetic_energy_and_motion": "Sc 47%, Si 31%, Fe 22%"}, {"frequency_cm-1": 168, "symmetry": "Au", "allowed_in": "neither Raman nor infrared", "gruneisen_parameter": 1.5, "slope_cm-1_per_GPa": 2.3, "kinetic_energy_and_motion": "Fe 91%"}, {"frequency_cm-1": 168, "symmetry": "B3g", "allowed_in": "Raman", "gruneisen_parameter": 1.4, "slope_cm-1_per_GPa": 2.1, "kinetic_energy_and_motion": "Fe 84%, Si 16%"}, {"frequency_cm-1": 177, "symmetry": "B2g", "allowed_in": "Raman", "gruneisen_parameter": 1.53, "slope_cm-1_per_GPa": 2.5, "kinetic_energy_and_motion": "Fe 63%, Si 18%, Sc 18%; stretches Fe–Si"}, {"frequency_cm-1": 184, "symmetry": "B3u", "allowed_in": "infrared", "gruneisen_parameter": 1.79, "slope_cm-1_per_GPa": 3.0, "kinetic_energy_and_motion": "Sc 46%, Fe 36%, Si 19%"}, {"frequency_cm-1": 193, "symmetry": "B2g", "allowed_in": "Raman", "gruneisen_parameter": 1.6, "slope_cm-1_per_GPa": 2.8, "kinetic_energy_and_motion": "Fe 49%, Sc 36%"}, {"frequency_cm-1": 194, "symmetry": "B3u", "allowed_in": "infrared", "gruneisen_parameter": 1.99, "slope_cm-1_per_GPa": 3.5, "kinetic_energy_and_motion": "Fe 80%"}, {"frequency_cm-1": 208, "symmetry": "B1g", "allowed_in": "Raman", "gruneisen_parameter": 1.58, "slope_cm-1_per_GPa": 3.0, "kinetic_energy_and_motion": "Fe 62%, Sc 37%"}, {"frequency_cm-1": 211, "symmetry": "B1u", "allowed_in": "infrared", "gruneisen_parameter": 1.47, "slope_cm-1_per_GPa": 2.8, "kinetic_energy_and_motion": "Sc 45%, Fe 43%"}, {"frequency_cm-1": 219, "symmetry": "B2u", "allowed_in": "infrared", "gruneisen_parameter": 1.7, "slope_cm-1_per_GPa": 3.4, "kinetic_energy_and_motion": "Sc 51%, Fe 48%"}, {"frequency_cm-1": 220, "symmetry": "Ag", "allowed_in": "Raman", "gruneisen_parameter": 1.57, "slope_cm-1_per_GPa": 3.1, "kinetic_energy_and_motion": "Sc 66%, Fe 31%"}, {"frequency_cm-1": 221, "symmetry": "Au", "allowed_in": "neither Raman nor infrared", "gruneisen_parameter": 1.54, "slope_cm-1_per_GPa": 3.1, "kinetic_energy_and_motion": "Sc 99%"}, {"frequency_cm-1": 222, "symmetry": "B3u", "allowed_in": "infrared", "gruneisen_parameter": 1.43, "slope_cm-1_per_GPa": 2.9, "kinetic_energy_and_motion": "Sc 80%, Fe 17%"}, {"frequency_cm-1": 229, "symmetry": "B2g", "allowed_in": "Raman", "gruneisen_parameter": 1.41, "slope_cm-1_per_GPa": 2.9, "kinetic_energy_and_motion": "Fe 54%, Sc 42%"}, {"frequency_cm-1": 230, "symmetry": "B3g", "allowed_in": "Raman", "gruneisen_parameter": 1.53, "slope_cm-1_per_GPa": 3.2, "kinetic_energy_and_motion": "Sc 100%"}, {"frequency_cm-1": 235, "symmetry": "Ag", "allowed_in": "Raman", "gruneisen_parameter": 1.41, "slope_cm-1_per_GPa": 3.0, "kinetic_energy_and_motion": "Fe 72%, Sc 25%"}, {"frequency_cm-1": 241, "symmetry": "B1u", "allowed_in": "infrared", "gruneisen_parameter": 1.96, "slope_cm-1_per_GPa": 4.3, "kinetic_energy_and_motion": "Sc 81%, Fe 16%"}, {"frequency_cm-1": 253, "symmetry": "B2g", "allowed_in": "Raman", "gruneisen_parameter": 1.46, "slope_cm-1_per_GPa": 3.3, "kinetic_energy_and_motion": "Sc 71%, Fe 23%"}, {"frequency_cm-1": 311, "symmetry": "B2g", "allowed_in": "Raman", "gruneisen_parameter": 1.63, "slope_cm-1_per_GPa": 4.6, "kinetic_energy_and_motion": "Si 68%, Sc 29%; stretches Fe–Si"}, {"frequency_cm-1": 325, "symmetry": "B3u", "allowed_in": "infrared", "gruneisen_parameter": 1.64, "slope_cm-1_per_GPa": 4.8, "kinetic_energy_and_motion": "Si 75%, Fe 19%; stretches Fe–Si"}, {"frequency_cm-1": 326, "symmetry": "B1u", "allowed_in": "infrared", "gruneisen_parameter": 1.63, "slope_cm-1_per_GPa": 4.8, "kinetic_energy_and_motion": "Si 76%, Sc 20%; stretches Fe–Si"}, {"frequency_cm-1": 329, "symmetry": "Ag", "allowed_in": "Raman", "gruneisen_parameter": 1.74, "slope_cm-1_per_GPa": 5.2, "kinetic_energy_and_motion": "Si 75%, Fe 17%; stretches Fe–Si"}, {"frequency_cm-1": 337, "symmetry": "B2g", "allowed_in": "Raman", "gruneisen_parameter": 1.18, "slope_cm-1_per_GPa": 3.6, "kinetic_energy_and_motion": "Si 89%"}, {"frequency_cm-1": 352, "symmetry": "B1u", "allowed_in": "infrared", "gruneisen_parameter": 1.42, "slope_cm-1_per_GPa": 4.5, "kinetic_energy_and_motion": "Si 73%, Fe 20%; stretches Fe–Si"}, {"frequency_cm-1": 354, "symmetry": "Au", "allowed_in": "neither Raman nor infrared", "gruneisen_parameter": 1.42, "slope_cm-1_per_GPa": 4.5, "kinetic_energy_and_motion": "Si 91%; stretches Fe–Si"}, {"frequency_cm-1": 358, "symmetry": "B3u", "allowed_in": "infrared", "gruneisen_parameter": 1.45, "slope_cm-1_per_GPa": 4.7, "kinetic_energy_and_motion": "Si 74%, Sc 20%; stretches Fe–Si"}, {"frequency_cm-1": 364, "symmetry": "B3g", "allowed_in": "Raman", "gruneisen_parameter": 1.34, "slope_cm-1_per_GPa": 4.4, "kinetic_energy_and_motion": "Si 84%, Fe 16%; stretches Fe–Si"}, {"frequency_cm-1": 366, "symmetry": "Ag", "allowed_in": "Raman", "gruneisen_parameter": 1.43, "slope_cm-1_per_GPa": 4.7, "kinetic_energy_and_motion": "Si 68%, Sc 27%"}, {"frequency_cm-1": 383, "symmetry": "B1g", "allowed_in": "Raman", "gruneisen_parameter": 1.47, "slope_cm-1_per_GPa": 5.1, "kinetic_energy_and_motion": "Si 77%, Sc 18%; stretches Fe–Si"}, {"frequency_cm-1": 383, "symmetry": "B2u", "allowed_in": "infrared", "gruneisen_parameter": 1.37, "slope_cm-1_per_GPa": 4.7, "kinetic_energy_and_motion": "Si 78%; stretches Fe–Si"}], "bulk_modulus_GPa": 111, "percent_change_of_axes_for_1_percent_of_volume": {"a": 0.26, "b": 0.45, "c": 0.3}}, "structure": {"cell": {"a": 6.605, "b": 3.663, "c": 7.626}, "sites": [["Sc", "4c", -0.0315, 0.25, 0.177], ["Fe", "4c", 0.3676, 0.25, 0.9407], ["Si", "4c", 0.2305, 0.25, 0.6248]], "relaxed_in": "r²SCAN", "starting_structure": "a calculated one from the Materials Project"}, "ground_state": {"method": "r²SCAN", "program": "dft", "energy_above_hull_meV_per_atom": 0, "magnetic_order": "antiferromagnetic"}, "notes_on_the_results": {"notes": ["If it's really a metal, free electrons largely hide the infrared lines.", "A separate calculation of its harmonic spectrum, by frozen waves, found no imaginary mode at its own wavevectors.", "The remaining notes are on the crystal's structure and ground state.", "The crystal's relaxation moved far from the starting structure.", "In its magnetic order, a distortion shifts atoms by up to 0.02 Å, which is averaged out in the structure that is given."]}, "run_times": {"this_property": ["r²SCAN relaxation in a fixed cell, 9 runs (24 atoms, 240 k-points, spin-polarised): from 44 s (2 steps) to 1.7 min (4 steps) on 16 vCPUs (AMD EPYC), summing to 10 min.", "r²SCAN finite-difference Γ-point phonons with their ground state, 3 runs (24 atoms, 240 k-points, spin-polarised): 2.0 to 2.1 h each on 16 vCPUs (AMD EPYC), summing to 6.2 h.", "Together these used 103 vCPU-hours."]}}